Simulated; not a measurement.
{"formula": "HfTiFe2", "space_group": "P4/mmm", "property": "optical response and colour of a metal", "method": {"name": "r²SCAN", "program": "dft", "known_error": "In our tests on 21 metals, its reflectance near 633 nm missed the measured one by 4 percentage points in the median, but by 19 to 28 in copper, TiN and AuAl₂, and in an earlier test by 38 in VN."}, "notes": ["The spectrum is that of independent particles, without local fields or spin–orbit coupling. The free electrons' damping isn't calculated, but taken as 0.1 eV. The transitions between bands are smeared by 0.1 eV, and their lifetimes, which would smooth peaks and dips, are left out.", "A reflectance is a flat surface's at normal incidence, and the colour is that of its mirror reflection in daylight. They and ε are means over polarisations. The film is free-standing and has that mean ε, and the sunlight is AM1.5G. The sphere is far smaller than the wavelength, and a value for a range is a mean over photon energy.", "The lowest plasmon is taken as the first energy at which ε₁ rises through zero with an ε₂ under 2, or under 5 if that zero is sharp. The strongest peak of energy loss can lie far higher. Over 8 eV ε₁ often grazes zero, so the plasmon can be many eV wide, and another zero could have counted. Its energy hasn't been tested against measurement.", "The remaining notes are on the crystal's structure and ground state.", "r²SCAN puts the magnetic metals Cr, Fe and Co too low in energy beside many of their compounds, so one that has been made can seem unstable, most of all where that element is among its competing phases."], "values": {"unscreened_plasma_energy_of_free_electrons_eV": 3.37, "polarisation_of_plasmon_and_onset": "none, as they are those of the mean ε", "lowest_plasmon_eV": 16.38, "interband_onset_eV": null, "reflectance_percent": {"450 nm": 58, "550 nm": 56, "633 nm": 57, "650 nm": 56}, "permittivity_at_633_nm": {"ε1": 21, "ε2": 33}, "interband_ε2": {"0.5 eV": 25, "0.75 eV": 23, "1 eV": 20, "1.25 eV": 18, "1.5 eV": 21, "2 eV": 34, "3 eV": 31, "5 eV": 12}, "colour_CIELAB": {"L*": 80, "a*": 2, "b*": -1, "C*": 2}, "sunlight_absorbed_by_an_opaque_piece_percent": 46, "daylight_through_a_10_nm_film_percent": 13, "width_of_hyperbolic_range_eV": 0.0, "absorption_of_a_small_sphere_in_water_um2_per_um3": {"400 to 700 nm": 7.2, "700 to 1350 nm": 3.1}, "mean_interband_ε2_from_800_to_2500_nm": 21}, "structure": {"cell": {"a": 3.034, "c": 6.071}, "sites": [["Hf", "1a", 0, 0, 0], ["Ti", "1b", 0, 0, 0.5], ["Fe", "2h", 0.5, 0.5, 0.2634]], "relaxed_in": "r²SCAN", "starting_structure": "a calculated one from the Alexandria database"}, "ground_state": {"method": "r²SCAN", "program": "dft", "energy_above_hull_meV_per_atom": 69, "magnetic_order": "none"}, "notes_on_the_results": {"notes": ["The mean ε₁ first rises through zero at 0.59 eV, but with an ε₂ of 29 that is too damped to count as a plasmon. The lowest zero that is sharp, or has little loss, is the plasmon at 16.38 eV.", "Up to 8 eV, the mean ε₂ of the transitions between bands has a local peak of 34 at 2.0 eV. It is already over 1 at 0.3 eV, the lowest energy that is looked at, so no onset is given. A clear window, in which it stays under 1 just above the plasmon, is looked for only where the plasmon lies under 5 eV.", "The absorption of a small sphere of it in water has no strong, clear peak between 0.5 and 5 eV, but rises to 45 μm² per μm³ by 5 eV. The sphere's plasmon needs ε₁ near −3.5 and a small ε₂.", "From 3.81 eV to 3.97 eV, ε₁ is negative for one polarisation and positive for another. But to count as hyperbolic it has to be larger in size than ε₂ in both, and no such range is 0.05 eV wide. Within that stretch it comes nearest at 3.88 eV, where ε is −2.9 + 16i across c and 0.21 + 17i along c."]}, "run_times": {"this_property": ["r²SCAN single point with independent-particle optics (4 atoms, 980 k-points, 245-point k-mesh for the optics, 75 bands, k·p interpolation between the k-points): 50 s on 4 vCPUs (Intel Xeon)."]}}